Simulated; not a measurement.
{"formula": "Bi2WO6", "space_group": "Aea2", "property": "relaxed structure and ground state", "method": {"name": "RPBE", "program": "dft", "in_general": "The crystal is relaxed with density functional theory in a plane-wave PAW code, using RPBE, a GGA functional, with spin. DFT starts from a learned potential's guess (PET-MAD or PET-OMat) where that lies near the starting structure, and from the starting structure too where the guess goes far. A few collinear magnetic orders are tried wherever a moment survives, and the relaxation keeps the starting symmetry unless such an order lowers it. All this is at 0 K, for perfectly ordered crystals, without zero-point energy, spin–orbit coupling, a Hubbard U or long-range dispersion forces.", "caveats": ["Spin–orbit coupling, which is left out, may narrow this gap. In our tests on 266 insulators with bismuth, pooled over methods from PBE and r²SCAN to hybrids and G₀W₀, it took 0.45 eV off the gap in the median, and up to 1.7."]}, "values": {"volume_Å3_per_atom": 15.65, "density_g_per_cm3": 8.23, "formation_energy_eV_per_atom": -1.559, "band_gap_eV": 2.82, "least_direct_gap_eV": 2.82, "magnetic_order": "none"}, "structure": {"cell": {"a": 5.702, "b": 17.043, "c": 5.797}, "sites": [["Bi", "8b", 0.0347, 0.1753, 0], ["W", "4a", 0, 0, 0.434], ["O", "8b", 0.0964, 0.1011, 0.3444], ["O", "8b", 0.2243, 0.2487, 0.6983], ["O", "8b", 0.2309, 0.4733, 0.1277]], "relaxed_in": "RPBE", "starting_structure": "a measured one from the Crystallography Open Database", "before_relaxation": {"space_group": "Pca2_1", "cell": {"a": 5.434, "b": 16.432, "c": 5.456}, "sites": [["Bi", "4a", 0.0141, 0.0747, 0], ["Bi", "4a", 0.0261, 0.5803, 0.488], ["W", "4a", 0.0016, 0.7512, 0.015], ["O", "4a", 0.045, 0.1388, 0.595], ["O", "4a", 0.071, 0.6435, 0.078], ["O", "4a", 0.205, 0.7651, 0.771], ["O", "4a", 0.212, 0.265, 0.848], ["O", "4a", 0.238, 0.999, 0.282], ["O", "4a", 0.241, 0.5032, 0.773]]}}, "measured": ["The calculation began from the structure of COD 2108252 (Okudera et al., Acta Crystallographica B, 2018, doi:10.1107/S2052520618006133)."], "notes_on_the_results": {"notes": ["Relaxed Bi₂WO₆: space group Aea2, 18 atoms in the primitive cell, 15.65 Å³ per atom, 8.23 g/cm³", "The crystal began in space group Pca2_1 with 36 atoms in the primitive cell, and ended within 0.03 Å of this higher symmetry.", "Neighbours: Bi has 6 O at 2.18 to 2.81 Å [1 more O at 3.16 Å]. W has 6 O (2 at 1.79, 2 at 1.88 and 2 at 2.39 Å) [WO₆ octahedron, uneven bonds, angles 77 to 102°]. O1 has 1 W at 1.88 Å and 2 Bi at 2.39 and 2.61 Å. O2 has 4 Bi (3 at 2.18 to 2.41 and 1 at 2.81 Å). O3 has 2 W at 1.79 and 2.39 Å (153° apart). The shortest Bi–Bi distance is 3.80 Å and Bi–W 3.91 Å.", "DFT ends in this structure both from the starting structure and from a learned potential's guess.", "Formation energy: −1.559 eV per atom, from rhombohedral Bi (space group R-3m), bcc W (space group Im-3m) and O₂ molecules.", "Magnetism: no moments survive from a start with parallel spins.", "Band gap (RPBE): 2.82 eV, direct, at the zone-boundary point k = (0, 1, 0). The conduction bands are as low at a point near k = (0.13, 1, 0), to within 0.01 eV. Spin–orbit coupling, which is left out, may narrow this gap. In our tests on 266 insulators with bismuth, pooled over methods from PBE and r²SCAN to hybrids and G₀W₀, it took 0.45 eV off the gap in the median, and up to 1.7. Here k is in the reciprocal axes of the conventional cell."]}, "run_times": {"this_calculation": ["The learned potential PET-MAD, first guess at the structure, which DFT may not use (36 atoms): 10 s on 4 vCPUs (AMD EPYC).", "RPBE single point, 4 runs: from 15 s (18 atoms, 36 k-points, spin-polarised) to 60 s (36 atoms, 18 k-points, spin-polarised) on 4 vCPUs (AMD EPYC), summing to 2.4 min.", "RPBE relaxation, 3 runs (36 atoms): from 17 s (18 k-points, 9 steps) to 58 s (80 k-points, 2 steps) on 16 vCPUs, summing to 98 s.", "RPBE relaxation, 3 runs: from 9 s (18 atoms, 36 k-points, 2 steps) to 62 s (36 atoms, 12 k-points, 10 steps) on 4 vCPUs (AMD EPYC), summing to 88 s.", "RPBE single point with band energies, 2 runs (18 atoms, 36 k-points): 10 s (bands at 11 k-points) and 21 s (bands at 63 k-points) on 4 vCPUs (AMD EPYC).", "Together these used 44 vCPU-minutes."]}}